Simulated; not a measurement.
{"formula": "Sn3Ir2Te3", "space_group": "R-3", "property": "Bader charges", "method": {"name": "r²SCAN+rVV10, with Bader's analysis of the density", "program": "our DFT code", "known_error": "In our tests on over 100 crystals, our DFT code's and VASP's mean charges of an element differed by 0.01 e in the median, and by about 0.3 e at most, in perchlorates, where our DFT code's match a calculation with all the electrons."}, "notes": ["A Bader charge is not an oxidation state: in a salt it's usually smaller, and in an alloy it also counts how the atoms share the space.", "Our own script averages the atoms' charges, and gives any maximum of the density on a bond between two like atoms of a non-metal or metalloid to those atoms.", "The values leave out spin–orbit coupling.", "The remaining notes are on the crystal's structure and ground state.", "Without spin–orbit coupling, a narrow gap in r²SCAN+rVV10 of a compound of Sb, Te, Hg or Tl can be too wide as well as too narrow."], "structure": {"cell": {"a": 13.238, "c": 16.242}, "sites": [["Sn", "18f", 0.0017, 0.1644, 0.3393], ["Sn", "18f", 0.0555, 0.7854, 0.9449], ["Ir", "6c", 0, 0, 0.2499], ["Ir", "18f", 0.0008, 0.5003, 0.7517], ["Te", "18f", 0.0163, 0.1797, 0.834], ["Te", "18f", 0.053, 0.6016, 0.1016]], "relaxed_in": "r²SCAN+rVV10", "starting_structure": "a calculated one from the Materials Project"}, "values": {"mean_charges_e": {"Sn": 0.75, "Ir": -0.81, "Te": -0.21}, "mean_basin_volumes_Å3": {"Sn": 22.6, "Ir": 22.8, "Te": 30.1}}, "ground_state": {"method": "r²SCAN+rVV10", "program": "our DFT code", "energy_above_hull_meV_per_atom": 0, "magnetic_order": "none"}, "run_times": {"this_property": ["Our DFT code, r²SCAN+rVV10 single point with Bader charges (32 atoms, 54 k-points): 37 s on 16 vCPUs (AMD EPYC)."]}}